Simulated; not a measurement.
{"material": "amorphous SiO₂/largely crystalline HfO₂ with an oxide layer of Sr, at 3.6×10¹⁴ cations/cm²", "family": "thinner and thicker dipole layers between amorphous silica and largely crystalline hafnia", "design": {"dopant": "Sr", "codopant": null, "share": 50, "cations": 4}, "added_cations_1e14_per_cm2": {"Sr": 3.63}, "method": "Learned potentials made this structure. NEP89 quenched the two films, and PET-MAD relaxed them, and then, with every mass set to 25 u, melted the middle of the stack at 5000 K, held it at 3200 K for 4.5 ps, cooled it to 1400 K in 9 ps and then to 100 K, and relaxed it. r²SCAN at 500 eV (PAW, Γ point, dipole correction) then relaxed it for up to 12 steps, towards 0.12 eV/Å. Atoms tagged 0 stayed where the potentials put them, and those tagged 2 moved as one body. The undoped stacks' and crystalline oxides' values were calculated beforehand in the DFT code, with the same PAW files. A threshold shift is the vacuum step of a blank, which is the same stack with a layer of HfO₂, less this stack's. The blank's layer has as many cations as this one. What HSE06 adds to the blank is taken from a blank with eight. No cell was tested for whether bonds still join the silica to the hafnia.", "check_against_measurements": "At this dose the method failed its check. With La, Al and Y, mean shifts from the blank were 0.165 V off, where predicting no shift gives 0.166, though the three came out in the measured order. From the stack with no layer, which wasn't the check's zero, they were 0.05 V off. The measured values were interpolated or scaled from other doses, and the other elements and quantities are unchecked at this one. Measured with Sr alone, in other stacks: the most negative of five caps of unknown dose (Kirsch et al., Applied Physics Letters, 2008), whose shifts were 0.25 to 0.6 V in size (Sivasubramani et al., VLSI Symposium 2007).", "limits": "There is no silicon channel, gate metal or fixed charge, and the layer was put at the interface by hand. The potentials have no explicit long-range electrostatics. PET-MAD's energies favour large dipoles more than r²SCAN's do, so it probably exaggerates differences between layers. The slab's free faces can set its gap. The melt's height is fixed by an assumed volume for each oxide, which the added thickness mostly repeats.", "note": "This is one small glass. Its step scatters from glass to glass by 0.6 to 1.2 V, depending on the layer, so only the mean of many is a prediction. A state's shares are as the DFT code divides it among the atoms, and another division would give other shares.", "zero_of_the_shifts": "The blank only adds HfO₂ to HfO₂, which should shift nothing, yet its vacuum step lies 0.21 ± 0.05 V from that of the stack with no layer, for an unknown cause. So the zero of these shifts is unsure by about that much, and those from the blank were mostly more negative than the measured ones.", "threshold_shift_of_all_cells_V": {"mean": -0.639, "standard_error": 0.076, "cells": 128, "mean_from_the_stack_with_no_layer": -0.425}, "r2SCAN": {"vacuum_step_hafnia_less_silica_eV": -0.635, "slab_gap_eV": 4.375, "highest_filled_state_shares": {"Si": 0.0, "O": 0.95, "Hf": 0.05, "Sr": 0.0}, "lowest_empty_state_shares": {"Si": 0.11, "O": 0.64, "Hf": 0.07, "Sr": 0.18}, "threshold_shift_V": -0.951, "largest_force_left_eV_per_angstrom": 0.335, "dopants": {"Sr": {"effective_coordination_number": 4.3, "oxygen_bond_angstrom": 2.545, "share_of_its_oxygens_on_Si": 0.67, "share_of_its_oxygens_on_Hf": 0.6}}, "Si_O_Si_bridges": 43, "oxygens_on_one_Si": 10, "O_O_bonds": 0}, "structure_from_the_learned_potentials": {"cell_angstrom": [10.5, 10.5, 28.0], "elements": "Si Si Si Si O Si O O O O O O O O Si O Si O O O O Si Si O Si O Si Si O Si O Si O O Si O O Si Si O Si O O O Si O Si O O O O O O O O Si O O O Si O O O O O O Si O O O Si O O O O Hf Hf Hf O O Hf O Hf O Hf O O Hf O O Hf Hf O O Hf Hf O O Hf Hf O O O O Hf O O Hf O Hf O O Hf O O O O O O O Hf O O O O Hf Hf O O O O O Hf Hf O O O O O O O O Hf Hf Sr O Sr O O Sr Sr O", "tags": "10110101010010101001100110010000001010010001110011011111001011010101111012222222211112211112212111111122111221212121221211121121221112221212222211111111", "positions_angstrom": [[5.431, 9.557, 14.299], [0.029, 0.477, 6.467], [3.259, 2.786, 12.03], [1.333, 1.143, 10.123], [0.359, 4.674, 5.828], [9.933, 3.483, 10.927], [9.82, 3.483, 7.85], [0.088, 2.066, 10.538], [0.684, 6.24, 8.037], [7.284, 9.284, 12.061], [0.181, 1.954, 5.815], [3.672, 9.9, 8.119], [9.899, 7.34, 10.253], [10.15, 7.222, 5.839], [4.498, 4.038, 9.696], [7.643, 7.976, 5.916], [0.427, 6.21, 9.651], [6.54, 6.491, 7.715], [8.519, 3.264, 5.547], [5.902, 10.076, 9.815], [2.31, 8.783, 13.083], [5.299, 6.483, 8.726], [2.772, 0.63, 7.518], [3.676, 2.311, 13.501], [7.208, 9.272, 10.474], [7.267, 3.893, 7.769], [9.726, 9.904, 8.988], [2.704, 5.61, 11.24], [4.418, 3.445, 8.218], [9.18, 8.419, 6.343], [9.658, 9.838, 5.667], [4.358, 3.107, 6.648], [4.987, 6.878, 5.636], [2.139, 1.494, 8.746], [9.55, 3.092, 14.003], [1.559, 10.446, 6.675], [4.958, 8.488, 13.138], [0.732, 6.16, 6.407], [6.57, 6.749, 6.126], [4.865, 7.827, 9.437], [3.713, 6.039, 6.299], [9.44, 8.628, 7.962], [3.912, 6.239, 7.903], [4.547, 2.999, 10.972], [4.456, 9.367, 9.495], [3.661, 6.684, 12.046], [8.556, 4.02, 8.724], [9.779, 0.637, 7.911], [5.769, 0.58, 13.882], [8.001, 6.022, 11.661], [2.232, 6.563, 5.906], [0.286, 4.668, 10.255], [5.611, 5.235, 9.748], [7.37, 7.802, 9.816], [8.463, 3.294, 10.168], [8.416, 6.649, 10.288], [7.074, 5.351, 5.476], [8.817, 5.601, 9.047], [8.105, 3.717, 14.519], [9.993, 3.36, 6.238], [1.668, 6.667, 10.615], [2.346, 1.536, 11.392], [3.708, 4.437, 5.951], [0.634, 10.156, 9.875], [3.584, 1.677, 6.559], [2.522, 4.279, 12.219], [7.146, 3.866, 6.144], [3.124, 4.826, 9.9], [3.593, 9.336, 10.881], [8.483, 10.185, 9.977], [3.552, 8.362, 12.209], [5.812, 2.971, 5.914], [9.163, 2.799, 16.736], [0.498, 6.567, 22.471], [7.501, 6.567, 22.464], [4.001, 10.448, 20.994], [5.75, 2.613, 22.094], [7.5, 10.45, 20.995], [5.75, 4.083, 20.701], [9.252, 6.612, 20.508], [9.249, 2.612, 22.101], [4.061, 9.742, 15.218], [4.098, 9.406, 17.273], [1.838, 5.401, 16.573], [0.194, 9.317, 17.27], [5.751, 6.611, 20.508], [9.251, 4.084, 20.71], [4.546, 1.674, 15.24], [8.75, 8.196, 17.506], [4.05, 5.474, 18.869], [7.374, 9.601, 17.059], [7.501, 5.198, 20.991], [7.496, 3.76, 22.521], [0.462, 5.204, 18.848], [0.501, 5.2, 20.997], [7.46, 3.959, 16.46], [6.34, 5.682, 16.481], [5.897, 8.406, 17.903], [0.327, 4.055, 16.752], [2.346, 1.408, 18.267], [0.727, 2.591, 18.095], [9.56, 1.488, 13.786], [2.247, 1.364, 20.511], [2.249, 9.336, 20.71], [9.202, 1.573, 18.323], [0.304, 0.221, 18.869], [6.675, 8.921, 15.143], [0.498, 10.45, 20.997], [5.752, 1.36, 20.511], [5.716, 6.425, 18.197], [2.246, 6.615, 20.513], [2.172, 9.963, 17.391], [4.0, 5.199, 20.992], [0.591, 8.931, 15.421], [4.002, 6.565, 22.467], [5.653, 0.424, 16.832], [9.249, 9.335, 20.705], [4.001, 3.758, 22.519], [4.111, 0.101, 18.902], [5.751, 9.333, 20.704], [5.662, 1.766, 18.447], [7.481, 0.242, 18.812], [7.5, 5.7, 18.88], [0.5, 1.318, 22.472], [7.337, 2.862, 18.338], [9.352, 6.494, 18.389], [2.25, 2.612, 22.097], [9.117, 0.166, 16.819], [7.499, 9.009, 22.522], [0.497, 9.01, 22.522], [9.241, 5.351, 16.749], [3.515, 7.486, 17.226], [2.249, 6.276, 18.308], [2.249, 7.863, 22.098], [4.001, 9.007, 22.521], [0.5, 3.76, 22.524], [0.678, 7.637, 18.241], [7.5, 1.318, 22.47], [2.853, 1.636, 16.222], [3.999, 1.316, 22.466], [2.25, 4.085, 20.708], [9.25, 1.364, 20.514], [5.75, 7.861, 22.094], [9.249, 7.862, 22.094], [1.295, 0.334, 14.134], [0.362, 3.607, 14.809], [2.213, 7.273, 14.965], [5.732, 2.922, 16.148], [9.683, 3.696, 12.468], [7.168, 7.005, 13.526], [7.632, 1.169, 12.407], [3.925, 2.626, 18.514]]}, "structure_after_r2SCAN": {"cell_angstrom": [10.5, 10.5, 28.0], "elements": "Si Si Si Si O Si O O O O O O O O Si O Si O O O O Si Si O Si O Si Si O Si O Si O O Si O O Si Si O Si O O O Si O Si O O O O O O O O Si O O O Si O O O O O O Si O O O Si O O O O Hf Hf Hf O O Hf O Hf O Hf O O Hf O O Hf Hf O O Hf Hf O O Hf Hf O O O O Hf O O Hf O Hf O O Hf O O O O O O O Hf O O O O Hf Hf O O O O O Hf Hf O O O O O O O O Hf Hf Sr O Sr O O Sr Sr O", "tags": "10110101010010101001100110010000001010010001110011011111001011010101111012222222211112211112212111111122111221212121221211121121221112221212222211111111", "positions_angstrom": [[5.441, 9.677, 14.011], [0.029, 0.477, 6.467], [3.231, 2.784, 11.968], [1.325, 1.12, 10.11], [0.359, 4.674, 5.828], [9.907, 3.443, 10.891], [9.82, 3.483, 7.85], [0.066, 2.028, 10.516], [0.684, 6.24, 8.037], [7.285, 9.324, 12.076], [0.181, 1.954, 5.815], [3.672, 9.9, 8.119], [9.887, 7.328, 10.262], [10.15, 7.222, 5.839], [4.492, 4.042, 9.678], [7.643, 7.976, 5.916], [0.386, 6.183, 9.641], [6.54, 6.491, 7.715], [8.519, 3.264, 5.547], [5.844, 10.068, 9.866], [2.199, 8.446, 13.049], [5.299, 6.483, 8.726], [2.772, 0.63, 7.518], [3.678, 2.361, 13.422], [7.177, 9.286, 10.498], [7.267, 3.893, 7.769], [9.726, 9.904, 8.988], [2.717, 5.574, 11.164], [4.418, 3.445, 8.218], [9.18, 8.419, 6.343], [9.658, 9.838, 5.667], [4.358, 3.107, 6.648], [4.987, 6.878, 5.636], [2.139, 1.494, 8.746], [9.55, 3.168, 14.002], [1.559, 10.446, 6.675], [4.903, 8.564, 12.93], [0.732, 6.16, 6.407], [6.57, 6.749, 6.126], [4.863, 7.832, 9.416], [3.713, 6.039, 6.299], [9.44, 8.628, 7.962], [3.912, 6.239, 7.903], [4.519, 3.006, 10.936], [4.411, 9.356, 9.514], [3.753, 6.606, 11.896], [8.556, 4.02, 8.724], [9.779, 0.637, 7.911], [5.865, 0.705, 13.704], [8.011, 6.059, 11.72], [2.232, 6.563, 5.906], [0.262, 4.632, 10.235], [5.595, 5.243, 9.758], [7.35, 7.805, 9.846], [8.442, 3.264, 10.136], [8.396, 6.654, 10.322], [7.074, 5.351, 5.476], [8.817, 5.601, 9.047], [8.014, 3.648, 14.427], [9.993, 3.36, 6.238], [1.628, 6.619, 10.631], [2.339, 1.519, 11.361], [3.708, 4.437, 5.951], [0.631, 10.134, 9.863], [3.584, 1.677, 6.559], [2.466, 4.269, 12.153], [7.146, 3.866, 6.144], [3.088, 4.795, 9.819], [3.44, 9.265, 10.827], [8.465, 10.172, 9.955], [3.476, 8.253, 12.145], [5.812, 2.971, 5.914], [9.161, 2.83, 16.534], [0.378, 6.479, 22.206], [7.381, 6.478, 22.199], [3.881, 10.36, 20.728], [5.63, 2.524, 21.829], [7.38, 10.362, 20.73], [5.63, 3.995, 20.436], [9.132, 6.523, 20.243], [9.129, 2.524, 21.835], [4.044, 9.983, 14.888], [3.994, 9.379, 16.922], [1.782, 5.421, 16.353], [0.071, 9.23, 16.985], [5.631, 6.522, 20.243], [9.131, 3.995, 20.445], [4.533, 1.707, 15.115], [8.634, 8.192, 17.316], [3.931, 5.385, 18.612], [7.279, 9.592, 16.822], [7.381, 5.109, 20.726], [7.376, 3.672, 22.256], [0.349, 5.168, 18.574], [0.38, 5.111, 20.731], [7.418, 4.011, 16.382], [6.228, 5.723, 16.171], [5.833, 8.413, 17.644], [0.276, 4.09, 16.714], [2.269, 1.319, 18.019], [0.652, 2.532, 17.953], [9.822, 1.581, 13.878], [2.127, 1.275, 20.246], [2.129, 9.248, 20.445], [9.168, 1.524, 18.088], [0.258, 0.128, 18.604], [6.566, 8.93, 14.927], [0.378, 10.362, 20.732], [5.632, 1.272, 20.246], [5.531, 6.441, 17.903], [2.126, 6.526, 20.248], [2.019, 9.953, 16.839], [3.88, 5.11, 20.727], [0.262, 8.65, 15.16], [3.882, 6.476, 22.202], [5.57, 0.415, 16.64], [9.129, 9.246, 20.44], [3.881, 3.669, 22.254], [3.868, -0.079, 18.611], [5.631, 9.244, 20.439], [5.65, 1.77, 18.219], [7.376, 0.217, 18.564], [7.351, 5.628, 18.56], [0.38, 1.229, 22.206], [7.36, 2.835, 18.184], [9.216, 6.51, 18.171], [2.13, 2.524, 21.832], [9.044, 0.152, 16.574], [7.379, 8.92, 22.256], [0.377, 8.922, 22.257], [9.168, 5.389, 16.529], [3.581, 7.457, 17.145], [2.185, 6.322, 18.06], [2.129, 7.774, 21.833], [3.881, 8.919, 22.256], [0.38, 3.672, 22.259], [0.563, 7.624, 18.054], [7.38, 1.229, 22.205], [2.809, 1.712, 16.032], [3.879, 1.227, 22.201], [2.13, 3.996, 20.443], [9.129, 1.275, 20.249], [5.63, 7.772, 21.829], [9.129, 7.773, 21.829], [1.456, 0.066, 14.193], [0.224, 4.072, 14.666], [1.029, 6.55, 14.251], [5.697, 2.924, 16.15], [9.587, 3.638, 12.412], [6.691, 6.711, 13.569], [7.896, 1.128, 12.461], [3.851, 2.494, 18.365]]}, "run_times": ["melt and quench of 2 cells with the learned potential PET-MAD, 64 runs (152 atoms): 2,214 to 6,472 s each on 4 vCPUs (AMD EPYC, Intel Xeon).", "r²SCAN relaxation, 128 runs (152 atoms): 79 to 532 s each on 16 vCPUs (AMD EPYC, Intel Xeon).", "HSE06 single point, 4 runs (152 atoms): 392 to 471 s each on 16 vCPUs (AMD EPYC)."]}